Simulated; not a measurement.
{"material": "amorphous Al₇₅Si₁₈Y₇ oxide", "family": "silicate glasses and oxynitrides", "design": {"base": "Al", "second": "Si", "second_percent": 18, "third": "Y", "third_percent": 7, "fourth": null, "fourth_percent": 0, "nitrogen": 0}, "nominal_atomic_percent": {"Al": 28.96, "O": 61.39, "Si": 6.95, "Y": 2.7}, "method": "One cell of this glass, which learned potentials quenched from the melt and DFT then relaxed. One cell's values scatter about the glass's. Springs kept the hot anions from pairing. So fast a quench leaves more disorder than a real glass has, and the composition may really crystallise or unmix. VASP then calculated the cells in r²SCAN+rVV10 at one k-point, without spin. A cell counts as relaxed if no force is over 0.15 eV/Å. A learned potential proposes how the ions follow a strain or a field, and directions in which it slides are pinned. That can leave one cell's modulus a fifth too high. The moduli are Voigt's averages, an upper bound. Neighbours are counted within 1.32 times the cation's usual distance to its three nearest anions, and their means are over the cations. The mean bond length averages each kind of bond's median. The formation energy is from the elements' crystals and molecules, whose runs had their own cutoff and k-meshes, with no correction. The electrons' responses are plain r²SCAN's. The spectrum is of independent electrons on a finer mesh, with the empty bands raised by HSE06's shift. Tauc's line is fitted where α is 30,000 to 200,000 per cm, and no gap is given where it ends well below the cells' lowest transitions. The index is at 633 nm, from ε∞ in a finite field, with that spectrum's dispersion.", "check_against_measurements": {"summary": "Against measurements on dense films and bulk glasses of oxides and oxynitrides, this method's mean error, and its root-mean-square error in a change, were: density 1% low and 5% (45 cases); Young's modulus 18% low and 21% (29 cases); index 1% high and 3% (34 cases); dielectric constant κ 3% low and 37% (76 cases); Tauc gap 13% low and 23% (31 cases, and 1 with no value). Over amorphous materials of all sorts, they were 1% high and 2% for 50 bond lengths, and 1% high and 13% for 53 coordination numbers. No formation energy or thermal conductivity was compared.", "properties": {"density": {"bar": "met", "least_change_taken_as_resolved": "12%"}, "Young's modulus": {"bar": "missed, with an error in a change of 21% (23% among films), against a bar of 11% and 64% for predicting no change", "least_change_taken_as_resolved": "26%"}, "refractive index": {"bar": "missed, with an error in a change of 4.1% among films, against a bar of 3.5% and 19% for predicting no change", "least_change_taken_as_resolved": "7%"}, "dielectric constant κ": {"bar": "missed, with an error in a change of 37% (45% among films), against a bar of 15% and 90% for predicting no change", "least_change_taken_as_resolved": "45%"}, "Tauc gap": {"bar": "missed, with an error in a change of 23%, against a bar of 9% and 39% for predicting no change", "least_change_taken_as_resolved": "26%"}, "mean bond length": {"bar": "missed, with an error in a change of 2.7% among films, against a bar of 2% and 22% for predicting no change", "least_change_taken_as_resolved": "4%"}, "mean coordination number": {"bar": "missed, with an error in a change of 13% (15% among films), against a bar of 10% and 69% for predicting no change", "least_change_taken_as_resolved": "17%"}}}, "atoms_in_the_cell": {"Al": 29, "O": 62, "Si": 7, "Y": 3}, "density_g_per_cm3": 3.172, "youngs_modulus_gpa": 124.159, "mean_coordination": 4.564, "mean_bond_length_angstrom": 1.83, "formation_energy_ev_per_atom": -3.203, "bulk_modulus_gpa": 101.09, "shear_modulus_gpa": 47.927, "failures": [], "structure_from_the_learned_potential": {"cubic_cell_side_angstrom": 10.547, "positions_angstrom": {"Al": [[1.666, 8.662, 8.031], [8.576, 8.704, 4.2], [7.452, 0.48, 4.941], [9.293, 6.095, 3.985], [6.955, 7.74, 2.414], [8.832, 7.433, 7.936], [5.763, 2.201, 9.713], [1.577, 4.519, 5.762], [2.805, 10.131, 5.678], [10.437, 2.527, 7.964], [9.498, 10.141, 9.275], [9.382, 4.678, 6.593], [4.553, 0.315, 7.836], [1.987, 0.52, 1.579], [0.727, 7.366, 5.767], [2.856, 2.99, 8.166], [4.286, 2.521, 5.753], [6.931, 2.169, 2.077], [6.503, 9.015, 8.515], [3.093, 6.328, 1.798], [9.115, 4.253, 1.961], [9.545, 4.879, 9.73], [3.491, 3.595, 3.227], [7.924, 1.816, 7.593], [6.023, 8.316, 6.002], [9.553, 9.678, 1.517], [3.805, 4.585, 10.529], [9.876, 2.028, 0.425], [6.58, 4.912, 0.9]], "O": [[4.327, 2.022, 8.605], [8.334, 8.865, 8.969], [1.762, 3.954, 3.987], [9.096, 0.301, 0.291], [8.206, 9.088, 2.448], [9.023, 2.952, 6.833], [4.298, 4.958, 4.145], [10.513, 7.697, 7.405], [5.265, 9.306, 7.22], [10.133, 8.307, 0.692], [2.74, 7.615, 8.861], [6.362, 3.837, 2.252], [9.82, 6.063, 2.233], [3.894, 6.391, 0.23], [1.592, 7.061, 1.757], [5.474, 4.04, 10.3], [0.205, 3.498, 1.693], [2.662, 4.087, 9.429], [5.06, 6.965, 5.525], [3.646, 7.257, 3.284], [4.472, 2.456, 4.038], [6.415, 6.549, 1.349], [10.447, 2.089, 3.896], [7.03, 9.288, 4.911], [2.867, 10.198, 8.262], [2.927, 3.487, 6.443], [3.333, 4.557, 1.734], [8.854, 5.615, 8.249], [5.509, 8.86, 2.432], [0.188, 5.954, 10.309], [8.554, 2.508, 1.503], [7.014, 0.861, 6.538], [9.386, 0.963, 8.203], [8.285, 4.824, 0.424], [4.88, 6.043, 8.401], [2.239, 2.054, 2.473], [10.084, 7.831, 4.507], [1.428, 0.283, 4.891], [5.314, 8.294, 9.71], [3.163, 9.792, 2.208], [9.951, 3.171, 9.575], [9.223, 10.436, 4.614], [7.096, 2.794, 8.762], [2.338, 6.208, 5.467], [7.751, 7.068, 3.857], [4.071, 9.385, 4.692], [0.699, 9.786, 9.097], [7.186, 7.675, 7.25], [5.659, 3.434, 6.336], [3.01, 0.355, 0.04], [0.552, 4.056, 7.17], [8.691, 4.431, 3.641], [10.46, 5.6, 5.406], [7.095, 1.667, 3.745], [5.882, 1.469, 0.838], [5.929, 0.174, 9.139], [1.919, 8.683, 6.266], [3.864, 0.895, 6.282], [0.34, 10.448, 2.51], [0.9, 1.153, 0.216], [7.778, 5.151, 5.984], [1.517, 1.775, 8.342]], "Si": [[4.184, 7.138, 9.309], [4.068, 8.909, 3.199], [1.839, 0.483, 9.386], [0.163, 6.854, 1.083], [0.952, 2.925, 2.999], [0.102, 0.488, 4.073], [3.83, 6.349, 4.763]], "Y": [[4.948, 10.054, 0.537], [6.63, 4.005, 4.447], [6.483, 4.817, 7.741]]}}, "structure_relaxed_by_dft": {"cubic_cell_side_angstrom": 10.542, "positions_angstrom": {"Al": [[1.655, 8.655, 8.025], [8.567, 8.691, 4.2], [7.441, 0.475, 4.933], [9.284, 6.086, 3.997], [6.946, 7.742, 2.405], [8.824, 7.43, 7.939], [5.759, 2.201, 9.704], [1.583, 4.518, 5.758], [2.798, 10.128, 5.691], [10.432, 2.526, 7.961], [9.492, 10.135, 9.269], [9.391, 4.683, 6.594], [4.55, 0.318, 7.834], [1.985, 0.515, 1.576], [0.724, 7.361, 5.765], [2.848, 2.993, 8.153], [4.295, 2.513, 5.737], [6.927, 2.17, 2.077], [6.499, 9.019, 8.512], [3.111, 6.31, 1.805], [9.109, 4.249, 1.963], [9.546, 4.879, 9.726], [3.486, 3.584, 3.219], [7.918, 1.817, 7.587], [6.019, 8.312, 6.006], [9.55, 9.679, 1.521], [3.798, 4.578, 10.515], [9.87, 2.027, 0.423], [6.576, 4.918, 0.886]], "O": [[4.317, 2.027, 8.605], [8.325, 8.857, 8.984], [1.761, 3.955, 3.985], [9.092, 0.299, 0.289], [8.198, 9.084, 2.443], [9.012, 2.962, 6.836], [4.293, 4.949, 4.136], [10.502, 7.695, 7.405], [5.264, 9.309, 7.217], [10.154, 8.31, 0.712], [2.73, 7.604, 8.849], [6.378, 3.848, 2.248], [9.817, 6.052, 2.24], [3.885, 6.384, 0.226], [1.604, 7.033, 1.783], [5.469, 4.038, 10.29], [0.204, 3.495, 1.683], [2.648, 4.093, 9.413], [5.062, 6.957, 5.535], [3.658, 7.25, 3.288], [4.469, 2.442, 4.021], [6.411, 6.56, 1.323], [10.436, 2.094, 3.9], [7.023, 9.278, 4.911], [2.865, 10.19, 8.251], [2.937, 3.483, 6.431], [3.343, 4.539, 1.726], [8.86, 5.616, 8.248], [5.504, 8.862, 2.437], [0.19, 5.953, 10.311], [8.55, 2.504, 1.502], [7.008, 0.864, 6.53], [9.38, 0.964, 8.197], [8.285, 4.822, 0.421], [4.888, 6.043, 8.397], [2.233, 2.048, 2.48], [10.071, 7.821, 4.508], [1.416, 0.292, 4.916], [5.299, 8.303, 9.704], [3.142, 9.772, 2.203], [9.945, 3.17, 9.57], [9.211, 10.429, 4.615], [7.094, 2.795, 8.759], [2.342, 6.205, 5.465], [7.739, 7.055, 3.842], [4.052, 9.383, 4.695], [0.693, 9.783, 9.082], [7.185, 7.681, 7.252], [5.666, 3.435, 6.32], [3.012, 0.359, 0.041], [0.562, 4.043, 7.162], [8.71, 4.414, 3.651], [10.468, 5.597, 5.407], [7.091, 1.655, 3.734], [5.876, 1.48, 0.836], [5.93, 0.186, 9.134], [1.911, 8.673, 6.26], [3.866, 0.898, 6.278], [0.334, 10.451, 2.517], [0.895, 1.146, 0.213], [7.796, 5.181, 5.977], [1.515, 1.775, 8.332]], "Si": [[4.178, 7.136, 9.302], [4.06, 8.907, 3.202], [1.839, 0.482, 9.378], [0.173, 6.847, 1.097], [0.945, 2.928, 2.996], [0.097, 0.492, 4.081], [3.835, 6.343, 4.763]], "Y": [[4.948, 10.057, 0.547], [6.648, 4.022, 4.444], [6.487, 4.814, 7.732]]}}, "run_times": ["melt and quench on the learned potential PET-MAD-S 1.6 (with VASP's single points, to correct its pressure), 6 runs (101 atoms): 5,600 to 7,130 s each on 4 vCPUs (AMD EPYC).", "r²SCAN+rVV10 relaxation in VASP, 6 runs (101 atoms): 239 to 402 s each on 16 vCPUs (AMD EPYC).", "r²SCAN response to a field in VASP, 4 runs (101 atoms): 560 to 1,079 s each on 16 vCPUs (AMD EPYC, Intel Xeon).", "r²SCAN+rVV10 force constants in VASP, 4 runs (101 atoms): 417 to 732 s each on 16 vCPUs (AMD EPYC, Intel Xeon).", "r²SCAN+rVV10 elastic constants in VASP, 6 runs (101 atoms): 600 to 984 s each on 16 vCPUs (AMD EPYC, Intel Xeon).", "HSE06 levels in VASP, 4 runs (101 atoms): 125 to 192 s each on 16 vCPUs (AMD EPYC, Intel Xeon).", "r²SCAN optical spectrum in VASP, 4 runs (101 atoms): 335 to 570 s each on 16 vCPUs (AMD EPYC, Intel Xeon)."]}